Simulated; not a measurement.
{"formula": "BaSbF6", "space_group": "C2/m", "property": "relaxed structure and formation energy", "method": {"name": "r²SCAN", "program": "dft", "known_error": "On oxides and halides in our tests, it missed measured formation enthalpies by 0.07 eV per atom and volumes by 1% on average. Its competing phases and elements may have used any of our builds. Put on one zero, their energies agreed within 0.13 meV per atom in nine of ten, but about one magnetic run in fifty ended in another state."}, "notes": ["A learned potential took the relaxation's first steps, and DFT finished it. No distortion of lower symmetry was looked for, except any that an order of spins or orbitals brings, so the crystal may be unstable against one.", "The values with spin–orbit coupling rest on a further run, with no atom moved and the spins started along c. All the others leave it out.", "The hull is built from a list of measured and predicted phases of these elements, in the same method. Most of those were relaxed by a learned potential and then loosely by DFT, which in a few left the potential's cell as it was.", "A label such as F1 counts that element's sites, in the structure's order.", "The formation energy is relative to bcc Ba, rhombohedral Sb and F₂ molecules.", "Our list of phases has no other structure of this formula, so none was compared.", "Its gap is called direct or indirect in the zone of the magnetic cell, which is twice as large as the crystal's primitive cell and folds its bands.", "r²SCAN can choose the wrong magnetic order, or give one to a crystal that really has none."], "caution": "Some of these results are doubtful; see the notes after them.", "structure": {"cell": {"a": 11.282, "b": 6.553, "c": 6.517, "beta": 125.19}, "sites": [["Ba", "2a", 0, 0, 0], ["Sb", "2d", 0, 0.5, 0.5], ["F", "4i", 0.2805, 0, 0.2466], ["F", "8j", 0.0171, 0.2802, 0.2975]], "relaxed_in": "r²SCAN", "before_relaxation": {"source": "a calculated one from the Alexandria database", "space_group": "C2/m", "cell": {"a": 11.345, "b": 6.606, "c": 6.561, "beta": 125.05}, "sites": [["Ba", "2a", 0, 0, 0], ["Sb", "2d", 0, 0.5, 0.5], ["F", "4i", 0.2804, 0, 0.2426], ["F", "8j", 0.0194, 0.2798, 0.2995]]}}, "values": {"formation_energy_eV_per_atom": -3.004, "energy_above_hull_meV_per_atom": 193, "cohesive_energy_eV_per_atom": 4.24, "band_gap_eV": 0.77, "gap_is_direct": true, "least_direct_gap_eV": 0.77, "density_g_per_cm3": 3.15, "volume_Å3_per_atom": 24.61, "magnetic_order": "antiferromagnetic", "kind_of_order_is_decided_in_this_method": true, "net_moment_μB_per_formula_unit": 0.0, "formation_energy_with_spin_orbit_eV_per_atom": -2.997, "band_gap_with_spin_orbit_eV": 0.77, "dimensions_of_bonding": 3, "is_polar": false, "nearest_neighbours_Å": {"Sb–F": 2.04, "Ba–F": 2.6}, "neighbours": {"Ba": "6 F at 2.60 Å [BaF₆ octahedron]", "Sb": "6 F at 2.04 Å [SbF₆ octahedron]", "F1": "1 Sb at 2.04 Å and 1 Ba at 2.60 Å", "F2": "1 Sb at 2.04 Å and 1 Ba at 2.60 Å"}, "lowest_mixture_of_other_formulas": [{"formula": "BaSbF7", "space_group": "P-1", "share_of_atoms": 0.562, "formation_energy_eV_per_atom": -3.137, "structure_is_by_analogy": true}, {"formula": "BaSbF5", "space_group": "Pbcm", "share_of_atoms": 0.438, "formation_energy_eV_per_atom": -3.275, "structure_is_from": "the Materials Project"}], "energy_above_that_mixture_meV_per_atom": 193}, "notes_on_the_results": {"notes": ["Through its 6 F, Ba shares corners with 6 Sb. Through its 6 F, Sb shares corners with 6 Ba.", "Where a spin is spread over several atoms, as here, the gap in r²SCAN was typically about half of HSE06's in our tests.", "By the formula's charges, its Sb has a partly filled s shell, so in the real crystal those ions may split into two valences, and have no moments. In our tests the lowest forms of BaBiO₃, SrBiO₃ and BiO₂ had two Bi sites and no moments."]}, "run_times": {"relaxation_and_ground_state": ["The learned potential PET-MAD, first guess at the structure, which DFT may not use (8 atoms): 11 s on 4 vCPUs (AMD EPYC).", "r²SCAN single point, 7 runs (8 atoms): from 7 s (105 k-points, light settings) to 15 s (126 k-points, spin-polarised, light settings) on 4 vCPUs (AMD EPYC), summing to 89 s.", "r²SCAN single point, 8 runs (spin-polarised): from 8 s (16 atoms, 60 k-points, light settings) to 13 s (16 atoms, 108 k-points) on 16 vCPUs (AMD EPYC), summing to 86 s.", "r²SCAN relaxation (8 atoms, 105 k-points, spin-polarised, 4 steps): 11 s on 16 vCPUs (AMD EPYC).", "r²SCAN single point with band energies, 3 runs (16 atoms, spin-polarised): from 10 s (32 k-points, bands at 12 k-points) to 30 s (108 k-points, bands at 94 k-points) on 16 vCPUs (AMD EPYC), summing to 67 s.", "r²SCAN+SOC single point with band energies (16 atoms, 32 k-points, bands at 12 k-points): 21 s on 16 vCPUs (AMD EPYC).", "Together these used 56 vCPU-minutes."]}}